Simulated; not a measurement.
{"formula": "Au2Ga2Bi", "space_group": "I4/mmm", "property": "Mössbauer parameters", "of": {"nucleus": "197Au"}, "method": {"name": "r²SCAN", "program": "dft", "known_error": "Those of linear gold(I) were 11 to 38% too small, and those of square-planar gold(III) up to 1.9 mm/s off, most of all where the measured one is near zero."}, "notes": ["Spin–orbit coupling is left out, which can move the gradients at and beside Au and Bi. In our tests it moved some heavy elements' by next to nothing, and Bi's in Bi₂Se₃ by over half.", "The line was fitted to shifts from −1.47 to +2.45 mm/s, so one outside that range may be further off."], "structure": {"cell": {"a": 4.045, "c": 12.432}, "sites": [["Au", "4e", 0, 0, 0.3856], ["Ga", "4d", 0, 0.5, 0.25], ["Bi", "2a", 0, 0, 0]], "relaxed_in": "r²SCAN", "starting_structure": "a calculated one from the Alexandria database"}, "values": {"sites": {"Au": {"isomer_shift_mm_per_s": null, "quadrupole_splitting_mm_per_s": -1.55, "Vzz_1e21_V_per_m2": -14.6, "asymmetry": 0, "Vzz_axis": "along c (towards a neighbouring Au)"}}}, "ground_state": {"method": "r²SCAN", "program": "dft", "energy_above_hull_meV_per_atom": 97, "magnetic_order": "none"}, "notes_on_the_results": {"notes": ["The parameters are for atoms at rest. Velocities are for the γ ray of 77.3 keV. The splitting has the sign of eQVzz, for the ground level's tabulated quadrupole moment Q of +547 mb (Stone, IAEA, INDC(NDS)-0833, 2021).", "At Au the isomer shift comes out as +3.27 mm/s.", "By Löwdin's projections in the DFT code, Au's d orbitals hold 9.58 electrons, and dxy + dx²−y² − (dxz + dyz)/2 − dz² is +0.02, with z along the axis of Vzz. These counts move charge from anions to cations, so they compare only between sites with like neighbours, and to about 0.03 electron. A positive imbalance makes Vzz more positive, but uneven p orbitals, which aren't counted, often outweigh it.", "The isomer shift is against a source in Pt, from the density at the nucleus by a straight line that is fitted to the measured shifts of 12 sites. It misses those by nearly a fifth of their range, so the shift isn't given as a value."]}, "run_times": {"this_property": ["r²SCAN single point with electric field gradients (5 atoms, 4,000 k-points): 19 s on 4 vCPUs (Intel Xeon).", "r²SCAN single point with electric field gradients on a coarser k-mesh as a check (5 atoms, 1,944 k-points): 20 s on 4 vCPUs (Intel Xeon).", "r²SCAN single point (5 atoms, 864 k-points): 11 s on 4 vCPUs (AMD EPYC).", "Together these used 3.3 vCPU-minutes."]}}